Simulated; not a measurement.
{"material": "amorphous Si₀.₆Hf₀.₄O₁.₄₅N₀.₃₆ on monolayer WS₂", "family": "amorphous insulators on monolayer channels", "design": {"channel": "WS2", "host": "Si", "guest": "Hf", "share": 0.4, "nitrogen": 0.2}, "what": "one cell of amorphous Si₀.₆Hf₀.₄O₁.₄₅N₀.₃₆", "formula": "Hf16N14O59Si24", "method": "Quenched from the melt with the learned potential PET-MAD, which also gave the vibrations, and relaxed with its cell in r²SCAN (our DFT code). The gap with vibrations is from one snapshot, so its difference from the gap at rest is noisy. A gap is at Γ. It passes over one filled level for every 20 anions, and up to as many empty ones that are spread over fewer than ten atoms. The optical permittivity is from r²SCAN in VASP.", "check_against_measurements": {"summary": "This method failed its check, against 20 barriers for holes by photoemission on MoS₂ and WS₂ of one or more layers. A change of insulator was 1.31 eV off (root mean square), where 0.5 was allowed and predicting no change gives 1.28. The values were 1.0 eV off, and the worst, one each of TiO₂ and ZnO, 2.5 eV. Three changes of channel on silica were 0.95 eV off, against 0.57. Six conduction edges by internal photoemission were from 0.4 eV too low to 1.4 eV too high. These figures are from before hydrogen was tethered to the anions in the melt. The channel's gap, which the barrier for electrons subtracts, is unchecked, as are the density, the permittivity and the bonds.", "properties": {}}, "caveats": ["By our own rule, a cell is partly crystallised if its cations' strongest Bragg peak is over half a perfect crystal's. Glassy ones have 0.15 to 0.4 of it, and some lie between.", "The hybrid's gaps of these glasses can miss those of real films by about 2 eV either way. Silica's is 9.9 eV against a measured 8.9 (Afanas'ev and Stesmans, 2000)."], "quench_ps": 14.1, "partly_crystallised": false, "density_g_cm3": 4.853, "optical_permittivity_zz": 3.114, "gap_ev": {"r2scan": 3.8, "hse06": 4.737, "dielectric_dependent_pbe0": 6.094, "dielectric_dependent_pbe0_with_vibrations": 6.136}, "cations": {"Hf": {"anions_around": 5.938, "median_bond_angstrom": 2.114}, "Si": {"anions_around": 4.0, "median_bond_angstrom": 1.642}}, "largest_force_left_ev_angstrom": 0.039, "structure_from_learned_potential": {"lattice_angstrom": [[11.735, 0.0, 0.0], [0.0, 11.735, 0.0], [0.0, 0.0, 11.735]], "sites_fractional": [["O", 0.8945, 0.3015, 0.8572], ["O", 0.5688, 0.2793, 0.1364], ["O", 0.6303, 0.1769, 0.9141], ["O", 0.3657, 0.2072, 0.5966], ["Si", 0.4775, 0.7118, 0.718], ["Si", 0.5925, 0.1335, 0.4], ["Hf", 0.5649, 0.7842, 0.0034], ["Si", 0.4385, 0.5897, 0.8728], ["O", 0.917, 0.3605, 0.1969], ["O", 0.7278, 0.8185, 0.9017], ["N", 0.382, 0.8124, 0.7355], ["Si", 0.218, 0.1706, 0.2327], ["O", 0.0225, 0.6191, 0.5347], ["N", 0.0215, 0.5821, 0.17], ["O", 0.5821, 0.2427, 0.6773], ["Si", 0.7892, 0.7826, 0.1895], ["Hf", 0.71, 0.7313, 0.7281], ["O", 0.744, 0.3992, 0.6027], ["O", 0.2015, 0.7267, 0.6059], ["Hf", 0.7473, 0.3164, 0.1558], ["O", 0.0553, 0.455, 0.3616], ["Hf", 0.2971, 0.3796, 0.9911], ["O", 0.8323, 0.9078, 0.2305], ["Si", 0.2863, 0.7396, 0.3061], ["O", 0.8682, 0.7277, 0.0936], ["O", 0.2682, 0.7261, 0.1681], ["Si", 0.0894, 0.3221, 0.3902], ["O", 0.7857, 0.8738, 0.4423], ["O", 0.6095, 0.7259, 0.4127], ["O", 0.9811, 0.2579, 0.4478], ["O", 0.4644, 0.0748, 0.751], ["N", 0.2998, 0.5073, 0.1161], ["O", 0.6637, 0.7986, 0.1426], ["Hf", 0.8, 0.175, 0.9209], ["O", 0.3106, 0.4209, 0.6087], ["N", 0.433, 0.89, 0.9523], ["N", 0.7334, 0.3884, 0.0077], ["O", 0.0367, 0.0477, 0.5363], ["O", 0.8453, 0.1243, 0.5828], ["Si", 0.1206, 0.7071, 0.4937], ["Si", 0.3457, 0.6428, 0.0846], ["Si", 0.1454, 0.0768, 0.9847], ["O", 0.195, 0.6596, 0.3808], ["Si", 0.9388, 0.1313, 0.4828], ["O", 0.8047, 0.6949, 0.3082], ["O", 0.8455, 0.485, 0.4443], ["O", 0.0779, 0.9585, 0.9754], ["O", 0.5765, 0.7333, 0.6282], ["Si", 0.4153, 0.5075, 0.6096], ["O", 0.5414, 0.0951, 0.5223], ["Si", 0.8277, 0.8937, 0.8413], ["Hf", 0.573, 0.3323, 0.9513], ["Si", 0.5029, 0.6365, 0.4055], ["O", 0.0648, 0.7337, 0.9866], ["N", 0.9618, 0.848, 0.8084], ["O", 0.851, 0.1832, 0.085], ["O", 0.4144, 0.69, 0.318], ["Si", 0.3348, 0.8086, 0.8781], ["Hf", 0.0738, 0.3246, 0.8034], ["O", 0.6598, 0.2565, 0.4019], ["Si", 0.2474, 0.8325, 0.6848], ["Si", 0.7976, 0.9737, 0.346], ["O", 0.4848, 0.0777, 0.0883], ["Hf", 0.8928, 0.5389, 0.602], ["O", 0.1235, 0.375, 0.0549], ["N", 0.3321, 0.6697, 0.9377], ["O", 0.4135, 0.2563, 0.9546], ["Si", 0.0731, 0.8421, 0.897], ["O", 0.4922, 0.1482, 0.3078], ["N", 0.415, 0.5788, 0.7306], ["O", 0.6488, 0.4096, 0.8046], ["Si", 0.4719, 0.1802, 0.1754], ["Hf", 0.1776, 0.9641, 0.4515], ["O", 0.2765, 0.866, 0.3537], ["O", 0.5378, 0.4369, 0.5915], ["Hf", 0.8284, 0.4618, 0.8678], ["O", 0.2003, 0.3052, 0.4679], ["N", 0.1994, 0.8406, 0.8255], ["O", 0.2393, 0.9455, 0.6055], ["O", 0.4832, 0.6657, 0.093], ["Si", 0.9763, 0.6505, 0.0511], ["Hf", 0.6815, 0.4197, 0.431], ["Si", 0.7444, 0.7416, 0.4342], ["Hf", 0.4342, 0.0682, 0.9221], ["Hf", 0.0231, 0.2458, 0.1081], ["Hf", 0.903, 0.5114, 0.283], ["O", 0.9731, 0.4467, 0.728], ["O", 0.068, 0.1878, 0.9318], ["N", 0.1405, 0.1159, 0.1237], ["O", 0.7832, 0.6761, 0.5499], ["Hf", 0.1509, 0.4721, 0.1969], ["O", 0.4512, 0.467, 0.9357], ["N", 0.5553, 0.6838, 0.8498], ["Si", 0.4853, 0.1488, 0.639], ["N", 0.1308, 0.2875, 0.2569], ["N", 0.8485, 0.0388, 0.838], ["O", 0.2674, 0.0792, 0.9243], ["O", 0.7374, 0.4474, 0.2652], ["Hf", 0.9082, 0.9893, 0.6731], ["O", 0.2204, 0.0944, 0.3462], ["O", 0.6777, 0.0403, 0.3446], ["O", 0.2094, 0.4046, 0.8537], ["O", 0.3381, 0.2267, 0.1801], ["Si", 0.6295, 0.37, 0.674], ["O", 0.9246, 0.5553, 0.9626], ["O", 0.4202, 0.6067, 0.5143], ["Si", 0.2595, 0.2942, 0.5913], ["O", 0.0697, 0.8301, 0.4571], ["O", 0.802, 0.5869, 0.7483], ["O", 0.8952, 0.0693, 0.3659], ["O", 0.5579, 0.5148, 0.3752], ["O", 0.1563, 0.2587, 0.6762], ["N", 0.7798, 0.8824, 0.6934]]}, "structure_after_r2scan": {"lattice_angstrom": [[11.609, -0.21, 0.212], [-0.21, 11.785, 0.32], [0.212, 0.32, 11.696]], "sites_fractional": [["O", 0.9125, 0.3041, 0.9081], ["O", 0.5558, 0.2813, 0.1342], ["O", 0.6224, 0.1734, 0.9185], ["O", 0.3537, 0.2028, 0.5898], ["Si", 0.4897, 0.7132, 0.7057], ["Si", 0.5782, 0.1451, 0.394], ["Hf", 0.5784, 0.7767, 0.9969], ["Si", 0.4438, 0.5918, 0.869], ["O", 0.9069, 0.3601, 0.1967], ["O", 0.7443, 0.7945, 0.8998], ["N", 0.3983, 0.8147, 0.7251], ["Si", 0.2012, 0.1754, 0.2285], ["O", 0.0367, 0.6021, 0.5457], ["N", 0.0181, 0.5875, 0.1626], ["O", 0.5637, 0.2497, 0.6781], ["Si", 0.8013, 0.8015, 0.186], ["Hf", 0.7256, 0.7331, 0.7191], ["O", 0.7427, 0.3929, 0.5891], ["O", 0.2077, 0.7284, 0.6162], ["Hf", 0.7324, 0.3187, 0.1665], ["O", 0.0493, 0.4562, 0.3542], ["Hf", 0.298, 0.3715, 0.9897], ["O", 0.826, 0.9275, 0.2342], ["Si", 0.2993, 0.7436, 0.3066], ["O", 0.8949, 0.7647, 0.092], ["O", 0.2805, 0.7166, 0.1724], ["Si", 0.085, 0.3251, 0.3862], ["O", 0.73, 0.8623, 0.429], ["O", 0.632, 0.642, 0.4174], ["O", 0.9745, 0.2543, 0.4444], ["O", 0.4508, 0.0737, 0.7532], ["N", 0.2973, 0.502, 0.1083], ["O", 0.6769, 0.8024, 0.1327], ["Hf", 0.7929, 0.1685, 0.9354], ["O", 0.3105, 0.4126, 0.6162], ["N", 0.4557, 0.8894, 0.946], ["N", 0.7277, 0.3897, 0.0114], ["O", 0.0326, 0.0389, 0.5274], ["O", 0.8675, 0.1356, 0.6174], ["Si", 0.1312, 0.7013, 0.5044], ["Si", 0.3523, 0.6377, 0.0832], ["Si", 0.1465, 0.0726, 0.9963], ["O", 0.2115, 0.6625, 0.3936], ["Si", 0.9313, 0.1294, 0.4939], ["O", 0.8154, 0.7077, 0.3014], ["O", 0.8329, 0.5062, 0.4364], ["O", 0.0895, 0.9471, 0.9929], ["O", 0.594, 0.7372, 0.6148], ["Si", 0.4128, 0.506, 0.614], ["O", 0.5382, 0.1049, 0.524], ["Si", 0.8396, 0.89, 0.8513], ["Hf", 0.5725, 0.3333, 0.9499], ["Si", 0.4936, 0.6113, 0.3948], ["O", 0.0828, 0.7266, 0.974], ["N", 0.9816, 0.8654, 0.8157], ["O", 0.8281, 0.1803, 0.1021], ["O", 0.4342, 0.7085, 0.3206], ["Si", 0.355, 0.8144, 0.8718], ["Hf", 0.0758, 0.3198, 0.8095], ["O", 0.6522, 0.2687, 0.3819], ["Si", 0.2619, 0.8368, 0.6822], ["Si", 0.7681, 0.9764, 0.3492], ["O", 0.474, 0.0759, 0.101], ["Hf", 0.8889, 0.5308, 0.5987], ["O", 0.1138, 0.377, 0.043], ["N", 0.3441, 0.6743, 0.9364], ["O", 0.4129, 0.2554, 0.9479], ["Si", 0.0928, 0.8483, 0.9005], ["O", 0.4685, 0.1588, 0.3143], ["N", 0.4176, 0.5812, 0.7282], ["O", 0.6602, 0.4018, 0.7997], ["Si", 0.4567, 0.1811, 0.1774], ["Hf", 0.1794, 0.958, 0.4441], ["O", 0.2811, 0.8716, 0.3404], ["O", 0.5422, 0.4488, 0.5929], ["Hf", 0.8354, 0.4639, 0.8758], ["O", 0.1962, 0.3151, 0.4638], ["N", 0.2202, 0.8547, 0.8245], ["O", 0.2488, 0.9466, 0.5938], ["O", 0.4924, 0.6558, 0.0931], ["Si", 0.9771, 0.664, 0.0472], ["Hf", 0.663, 0.435, 0.4208], ["Si", 0.7468, 0.7264, 0.4292], ["Hf", 0.4441, 0.069, 0.9292], ["Hf", 0.0044, 0.2473, 0.1005], ["Hf", 0.8983, 0.5118, 0.2762], ["O", 0.9598, 0.4321, 0.7346], ["O", 0.0774, 0.1765, 0.9261], ["N", 0.1194, 0.1188, 0.1288], ["O", 0.8057, 0.6867, 0.5483], ["Hf", 0.1405, 0.47, 0.1815], ["O", 0.4541, 0.4671, 0.9338], ["N", 0.5641, 0.6844, 0.8381], ["Si", 0.4727, 0.1509, 0.6387], ["N", 0.1206, 0.2911, 0.2517], ["N", 0.843, 0.031, 0.8703], ["O", 0.2766, 0.0721, 0.9489], ["O", 0.7275, 0.4619, 0.2564], ["Hf", 0.9382, 0.9924, 0.6866], ["O", 0.2118, 0.0995, 0.3442], ["O", 0.6552, 0.051, 0.3332], ["O", 0.2189, 0.3955, 0.8474], ["O", 0.3247, 0.2312, 0.1661], ["Si", 0.6296, 0.3702, 0.671], ["O", 0.9066, 0.5778, 0.966], ["O", 0.4131, 0.6021, 0.5111], ["Si", 0.2514, 0.2915, 0.5877], ["O", 0.0737, 0.8197, 0.4635], ["O", 0.8072, 0.585, 0.7446], ["O", 0.8602, 0.0657, 0.3981], ["O", 0.5114, 0.4827, 0.3597], ["O", 0.1436, 0.2524, 0.675], ["N", 0.8029, 0.8889, 0.6989]]}, "run_times": ["r²SCAN and HSE06 on the channel in our DFT code, 2 runs (3 to 12 atoms): 22 to 28 s each on 16 vCPUs (AMD EPYC, Intel Xeon).", "melt, quench and vibrations of the glass with PET-MAD, 6 runs (113 atoms): 1,573 to 2,464 s each on 4 vCPUs (AMD EPYC, Intel Xeon).", "r²SCAN relaxation of the glass in our DFT code, 6 runs (113 atoms): 252 to 396 s each on 16 vCPUs (AMD EPYC).", "levels of the glass in our DFT code, once with HSE06 and twice with dielectric-dependent PBE0, 6 runs (113 atoms): 564 to 727 s each on 16 vCPUs (AMD EPYC, Intel Xeon).", "melt and quench of the film with PET-MAD, 16 runs (133 atoms): 2,089 to 2,672 s each on 4 vCPUs (AMD EPYC).", "relaxation of the sheet on the film with PET-MAD and D3, 16 runs (169 atoms): 329 to 897 s each on 4 vCPUs (AMD EPYC).", "r²SCAN+rVV10 relaxation of the stack in our DFT code, 16 runs (169 atoms): 70 to 171 s each on 16 vCPUs (AMD EPYC, Intel Xeon)."]}